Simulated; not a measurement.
{"formula": "Sr3BiN", "space_group": "Pm-3m", "property": "point defect", "of": {"defect": "Li on Sr's site"}, "method": {"name": "r²SCAN+rVV10 supercell at one k-point, searched from several starting structures in PBEsol, corrected for its size, and set against HSE06's band edges", "program": "VASP 6.6.1, with our DFT code for the band edges and the permittivity, and pydefect 0.10.1 for the correction", "known_error": "Twenty-four acceptors' levels were 0.26 eV from measured ones on average, and mostly too deep; formation energies were 0.5 eV off for Schottky and Frenkel pairs, nearly all in halides, and a like calculation of neutral oxygen vacancies was 0.8 eV off."}, "notes": ["Charges from +3 to −1 were calculated, in a supercell of 50 atoms whose images lie 11.6 Å apart. There, at one mean-value k-point, away from Γ, VASP relaxed 20 defect structures with PBEsol, and then, with r²SCAN+rVV10, the best at each charge that the defect held. A relaxation stops, often at its first step in the second functional, once it is predicted to gain under 4 meV more in the first or 8 meV in the second, and that gain is counted. One that runs out of steps may have up to 50 meV left. The size correction (after Kumagai and Oba) uses a static permittivity of 28.", "Only the nearest neighbours are listed, so longer bonds may be left out.", "The remaining notes are on the crystal's structure and ground state.", "The ground state's two gaps alone don't show whether spin–orbit coupling has inverted the bands.", "Without spin–orbit coupling, the gap in r²SCAN+rVV10 of a compound of Pb, Bi or Po can be far wider than the real one, as it is in PbTe and Bi₂Te₃.", "With spin–orbit coupling a gap in r²SCAN+rVV10 is usually too narrow, unless the bands are inverted, so it needn't be nearer the real one than the gap without."], "caution": "Some of these results are doubtful; see the notes after them.", "structure": {"cell": {"a": 5.199}, "sites": [["Sr", "3c", 0, 0.5, 0.5], ["Bi", "1a", 0, 0, 0], ["N", "1b", 0.5, 0.5, 0.5]], "relaxed_in": "r²SCAN+rVV10", "starting_structure": "a calculated one from the Materials Project"}, "values": {"stable_charges": null, "transition_levels": null, "formation_energy_with_fermi_level_at_valence_band_top_eV": null, "formation_energy_with_fermi_level_in_mid_gap_eV": null}, "ground_state": {"method": "r²SCAN+rVV10", "program": "our DFT code", "energy_above_hull_meV_per_atom": 0, "magnetic_order": "none"}, "notes_on_the_results": {"notes": ["The band edges are HSE06's, by our DFT code, 0.9 eV apart. Aligned by the mean electrostatic potential, HSE06's valence-band top lies 0.35 eV below r²SCAN+rVV10's, and its conduction-band bottom 0.08 eV above r²SCAN+rVV10's, whose gap is 0.49 eV with the supercell's settings. These values leave out spin–orbit coupling, which narrows the ground state's gap by 0.21 eV. Unless it is said below, a deep level stays put while those edges move, so its depth changes by that edge's shift.", "The defect's levels aren't settled, since the perfect crystal itself may gain by the distortion that the defect sets off.", "What follows is what came out all the same, and none of it is settled. As the Fermi level rises through the gap, the defect's charge goes from 0 to −1. (0/−1) is shallow: no deeper state of its hole was found, and a hydrogen-like model with a calculated band mass of 0.33 free-electron masses binds it by under 0.01 eV.", "At a charge of −1, it has 2 N at 2.33 to 2.84 Å, where Sr had 2 N at 2.60 Å.", "Formation energy, not settled: 0.75 eV with the Fermi level in mid-gap (1.21 eV at the valence-band top and 0.29 eV at the conduction-band bottom), under the conditions of growth that favour the defect most, with chemical potentials, counted from the elements at 0 K, of −0.27 eV for Li and −0.88 eV for Sr, in equilibrium with N₂ gas at 1000 K and 1 bar, solid Li₃N from the Materials Project and solid LiSrBi from the Materials Project.", "The remaining notes are on the crystal's structure and ground state.", "Learned potentials relaxed some other structures of this formula and put them higher, and DFT didn't calculate them, so one may still be lower."]}, "run_times": {"this_property": ["Our DFT code, r²SCAN single point, 2 runs (5 atoms): 5 s (54 k-points) and 6 s (256 k-points) on 4 vCPUs (AMD EPYC).", "Our DFT code, r²SCAN single point with band energies, 3 runs (5 atoms): from 5 s (256 k-points, bands at 2 k-points) to 10 s (256 k-points, bands at 44 k-points) on 4 vCPUs (AMD EPYC), summing to 21 s.", "Our DFT code, HSE06 single point (5 atoms, 108 k-points): 14 s on 16 vCPUs (AMD EPYC).", "Our DFT code, r²SCAN DFPT Γ-point phonons, permittivity and Born charges with their ground state (5 atoms, 256 k-points, 2,048-point k-mesh for the density and further k-points of its own for the field's response): 26 s on 16 vCPUs (AMD EPYC).", "pydefect, finite-size charge corrections, 25 runs: 2 to 3 s each on 4 vCPUs (AMD EPYC), summing to 58 s.", "Its runs, timed or not, include those on the perfect crystal, and any on an element, but not those behind its hull of competing phases."]}}